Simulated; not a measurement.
{"step": "SiCl2F2* → SiClF2* + Cl*", "face": "δ-Ni₂Si(100)", "about": "Part of a network of reactions for the thermal atomic layer deposition of Ni2Si on itself. The slab was cut from the crystal at rev-vdW-DF2's lattice (a = 5.016, b = 3.715, c = 7.040 Å), and is 6.9 Å thick, with its lowest 44% of atoms held and Ni outermost. In rev-vdW-DF2 it had the lowest surface energy, by only 1 to 3%, of 57 endings of 9 low-index faces that aren't polar, each in its smallest cell, at chemical potentials midway between those of the film's equilibria with its two neighbouring solids. In rev-vdW-DF2's tests of this slab with Cl, CO and an adatom, a finer k-mesh than the energies' moved an energy of adsorption by up to 0.007 eV (0.5%), a wider cell (where the site was the same) by 0.009 eV (0.7%), and more held layers by 0.07 eV (5.0%), where the percentages are of those energies' mean size. The film is taken to be this form of the crystal, though it may grow in another, or be amorphous.", "method": "Plane-wave PAW DFT in our DFT code. rev-vdW-DF2 made the structures and vibrations, from starts that learned potentials proposed, and r²SCAN+rVV10, optB88-vdW and RPBE are single points on those structures. optB88-vdW is close kin to rev-vdW-DF2, so their agreement shows little, and RPBE has no dispersion, so it binds large fragments too weakly. A star marks what is adsorbed. Each fragment is alone in its cell on a clean face, where a film that grows is crowded and rough. Energies are electronic, with no zero-point energy unless they say so. The slab is Ni48Si24, with its lowest 32 atoms held, in a cell of 1.05 nm² by 25 Å, with a dipole correction. Its k-mesh is 2×2 shifted for structures and 3×3 for energies, which are extrapolated from a Gaussian smearing of 0.2 eV. Each energy had a search for lower electronic states. rev-vdW-DF2's also tested for a magnet, and the other methods have spin only where it found one. Wavenumbers are with the slab held still, so by the reduced mass the stretch of a bond to one of its atoms is too low, by up to about half where that atom is much the lighter. Reactants and products are each at their lowest found, and apart, from runs that aren't among those timed here. For a metal complex that any cycle doses, a whole silane, H2, O2, O3 and N2O, that is only among the forms in which it lands from the gas. Free molecules and solids were relaxed in rev-vdW-DF2 too, in cells and meshes of their own, and each method has one cutoff for them and the slab. Atoms count as bonded within 1.22 times the sum of their covalent radii plus 0.1 Å, and hollows of different stacking aren't told apart.", "search": "The learned potential PET-MAD began 18 scans and 40 guesses with the bonds half made, and refined the lowest, which it also tried at 24 other places. Another learned potential climbed from 32 copies of the lowest tops. DFT tried 4 of the lowest paths, and a lower one may exist. Moves between sites and conformers are taken to be faster than the step. One calculator jumped between all these structures, which is the likely cause of any warning on its trajectory's energy.", "known_errors": ["Against 15 barriers of small molecules on Ru, Rh, Ir and NiAl, derived from measurements (three are those of functionals that match molecular beams, one of them RPBE), the mean absolute error was 0.41 eV (46% of the mean size) in rev-vdW-DF2, 0.50 (55%) in r²SCAN+rVV10, 0.35 (39%) in optB88-vdW and 0.16 (18%) in RPBE. On average rev-vdW-DF2 put the 7 from the gas 0.56 eV (77%) too low, the 5 splittings on the surface 0.29 eV (31%) too low and the 3 recombinations 0.28 eV (22%) too high. In rev-vdW-DF2, 29 differences between them of over 0.2 eV (0.87 on average) were 58% off, and 86% had the right sign. So rev-vdW-DF2 missed our pass mark (0.2 eV and 25%, with differences under 50% off and 85% right in sign). RPBE met it. Trends between faces are barely tested. No measured case had a halogen, a precursor or a large ligand, or was on Mo or a silicide.", "A random 162 steps were searched again on PET-MAD alone, about three times as hard and from another seed. In rev-vdW-DF2 its top was over 0.1 eV lower (about 14% of a typical barrier) in 24, and that much higher in 11. Only 10 of the lower ones were converged saddles that lead to the products, and those were at most 0.5 eV lower.", "As a test of the program alone, VASP made r²SCAN+rVV10 single points on the same structures for 1099 steps of smaller fragments without spin. Its barriers differed from our DFT code's by a mean 0.004 eV (0.6% of their mean size), and by at most 0.03."], "outcome": "The top is a saddle that was converged on DFT's forces, with a negative curvature along its mode. DFT relaxations from its two sides gave the structures before and after it. Those could stop at 0.05 eV/Å, so either may be a shelf and no true minimum.", "top_above_the_reactants_eV": {"rev-vdW-DF2": 0.27, "r²SCAN+rVV10": 0.3, "optB88-vdW": 0.31, "RPBE": 0.35, "range": "0.08 eV, 26% of their mean size (0.04 eV without RPBE)"}, "top_above_the_free_molecule_eV": {"rev-vdW-DF2": -0.48, "r²SCAN+rVV10": -0.66, "optB88-vdW": -0.48, "RPBE": 0.47, "range": "1.13 eV, 216% of their mean size (0.18 eV without RPBE)", "signs": "differ, but only by RPBE's"}, "reaction_energy_eV": {"rev-vdW-DF2": -1.13, "r²SCAN+rVV10": -1.09, "optB88-vdW": -1.09, "RPBE": -1.04, "range": "0.09 eV, 8% of their mean size (0.04 eV without RPBE)", "signs": "agree"}, "rates": {"about": "By transition-state theory, at kT/h over the highest in free energy of the top and the two sides, with no tunnelling, diffusion or count of equivalent paths. Where two fragments meet, a constant is per site, and is to be multiplied by both coverages. The adsorbate's atoms vibrate harmonically on a rigid slab, with imaginary modes and those under 50 cm⁻¹ raised to that, which understates the entropy of what is loosely bound.", "°C": [200, 300, 400], "forward": {"rev-vdW-DF2_zero_point_change_to_the_top_eV": -0.02, "rev-vdW-DF2_prefactor_over_the_top_at_300_°C_per_s": "2.2e+12", "log10_rate_constant_per_s": {"rev-vdW-DF2": [9.7, 10.2, 10.5], "r²SCAN+rVV10": [9.3, 9.9, 10.2], "optB88-vdW": [9.3, 9.8, 10.2], "RPBE": [8.8, 9.4, 9.9], "range": [0.9, 0.8, 0.6], "range_without_RPBE": [0.4, 0.4, 0.3]}}, "backward": {"rev-vdW-DF2_zero_point_change_to_the_top_eV": 0.01, "rev-vdW-DF2_prefactor_over_the_top_at_300_°C_per_s": "3.1e+12", "log10_rate_constant_per_s": {"rev-vdW-DF2": [-2.5, 0.1, 2.0], "r²SCAN+rVV10": [-2.5, 0.1, 2.0], "optB88-vdW": [-2.5, 0.1, 1.9], "RPBE": [-2.5, 0.2, 2.0], "range": [0.0, 0.1, 0.1], "range_without_RPBE": [0.0, 0.0, 0.1]}}, "from_the_gas": {"about": "Of an ideal gas that is trapped at every collision, and then either leaves or takes this step, on 15 sites a nm².", "collisions_per_site_and_s_at_10_Pa": [6900.0, 6300.0, 5800.0], "log10_chance_per_collision": {"rev-vdW-DF2": [-0.2, -0.5, -0.9], "r²SCAN+rVV10": [0.0, 0.0, -0.1], "optB88-vdW": [-0.2, -0.6, -0.9], "RPBE": [-9.8, -8.7, -8.0], "range": [9.8, 8.7, 7.9], "range_without_RPBE": [0.2, 0.6, 0.8]}}}, "in_rev-vdW-DF2": {"apart": {"SiCl2F2*": "Cl to 1 Ni (×2)", "Cl*": "Cl to 2 Ni", "SiClF2*": "Si to 1 Ni; Cl to 1 Ni"}, "along_the_path": {"before": {"eV_against_the_top_on_the_structures_mesh": -0.27, "parting_Si2–Cl5_Å": 2.05, "bonded": "Cl to 1 Ni (×2)"}, "top": {"eV_against_the_top_on_the_structures_mesh": 0.0, "parting_Si2–Cl5_Å": 2.11, "bonded": "Si to 1 Ni; Cl to 1 Ni (×2)"}, "after": {"eV_against_the_top_on_the_structures_mesh": -0.96, "parting_Si2–Cl5_Å": 3.28, "bonded": "Si to 1 Ni; Cl to 1 Ni; Cl to 2 Ni"}}, "at_the_top": {"bonds_to_the_slab_Å": {"Si2–Ni(s)": [2.69], "Cl4–Ni(s)": [2.31], "Cl5–Ni(s)": [2.29]}, "own_bonds_Å": {"F1–Si2": 1.6, "Si2–F3": 1.59, "Si2–Cl4": 2.1, "Si2–Cl5": 2.11}, "bader_charge_e": -0.17, "bader_charges_e": {"F1": -0.84, "Si2": 2.88, "F3": -0.86, "Cl4": -0.68, "Cl5": -0.67}, "work_function_eV": {"clean": 4.95, "with_it": 5.02}, "d_band_centre_of_the_bonded_atoms_when_clean_eV": -1.34, "largest_move_of_a_slab_atom_Å": 0.2, "wavenumbers_cm-1": "72i 43 44 49 84 133 161 199 216 300 307 406 512 821 878", "structure_Å": "F1 0.00 0.00 4.05; Si2 0.09 0.08 2.45; F3 -0.93 -1.07 2.04; Cl4 2.10 -0.54 2.30; Cl5 -0.41 2.12 2.31; Ni(s) -0.17 1.43 0.14; Ni(s) 2.43 -0.96 0.05"}}, "notes": ["SiCl2F2* is taken as it lands from the gas, with no full bond from its Si to the slab. A form with one may be much lower, and may be the one in which it lands on another face.", "In RPBE the reactant lies above the free molecule at this structure, so that method's rates here mean little."], "run_times": ["a search for a fragment's poses with the learned potential PET-MAD (77 atoms): 846 s on 16 vCPUs (Intel Xeon).", "a search for a step's saddles with the learned potential PET-MAD (77 atoms): 1,536 s on 16 vCPUs (AMD EPYC).", "rev-vdW-DF2 search for a saddle and its ends in our DFT code, with the learned potential PET-MAD choosing the steps, 3 runs (77 atoms): 132 to 1,854 s each on 16 vCPUs (AMD EPYC, Intel Xeon).", "rev-vdW-DF2 relaxation of a slab in our DFT code (72 atoms): 23 s on 16 vCPUs (AMD EPYC).", "rev-vdW-DF2 single point on a slab in our DFT code, with a search for lower electronic states, 3 runs (72 to 77 atoms): 17 to 294 s each on 16 vCPUs (AMD EPYC).", "r²SCAN+rVV10 single point on a slab in our DFT code, with a search for lower electronic states, 2 runs (72 to 77 atoms): 100 to 212 s each on 16 vCPUs (AMD EPYC, Intel Xeon).", "optB88-vdW single point on a slab in our DFT code, with a search for lower electronic states, 2 runs (72 to 77 atoms): 37 to 64 s each on 16 vCPUs (AMD EPYC, Intel Xeon).", "RPBE single point on a slab in our DFT code, with a search for lower electronic states, 2 runs (72 to 77 atoms): 30 to 63 s each on 16 vCPUs (AMD EPYC, Intel Xeon).", "searches for saddles and their ends with a learned potential, and not DFT (77 atoms): 7 s on one shared H100.", "rev-vdW-DF2 relaxation of a held top in our DFT code, with the learned potential PET-MAD choosing the steps (77 atoms): 116 s on 16 vCPUs (Intel Xeon).", "rev-vdW-DF2 force constants of an adsorbate by finite differences in our DFT code (77 atoms): 479 s on 16 vCPUs (AMD EPYC)."]}